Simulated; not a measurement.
{"formula": "Pt2Al3", "space_group": "P-3m1", "property": "shifts of the vibrations at Γ with pressure", "method": {"name": "harmonic modes at Γ, from force constants by perturbation theory in r²SCAN, in cells with 2% less and more volume, with the shape and atoms relaxed", "program": "The DFT code, with our own scripts for the modes and their slopes", "known_error": "In our only test on a metal, Sb, the slope was nearly twice the measured one, while in 14 insulators without moments, half of 62 measured slopes, all under 10 cm⁻¹ per GPa, were met within 0.4."}, "notes": ["A Grüneisen parameter is −d ln ν/d ln V, and a slope is that times the frequency over the bulk modulus, both at zero pressure and 0 K.", "In our tests, two codes' Grüneisen parameters differed by up to 0.15 for lines above 170 cm⁻¹, and mostly by up to 0.4 for those from 90 to 150, and none under 90 was compared. For a line near 90 cm⁻¹ that pressure softens fast, they were −5.9 and −4.4.", "The k-points can move a metal's low modes far: in our tests a denser mesh raised one by half in one metal, and made a large imaginary one real in another.", "The values leave out spin–orbit coupling."], "caution": "Some of these results are doubtful; see the notes after them.", "values": {"highest_mode_slope_cm-1_per_GPa": 4.0, "highest_mode_gruneisen_parameter": 1.91, "least_gruneisen_parameter_of_modes_from_50_cm-1": 1.56, "modes": [{"frequency_cm-1": 112, "symmetry": "Eg", "allowed_in": "Raman", "gruneisen_parameter": 2.5, "slope_cm-1_per_GPa": 1.7, "kinetic_energy_and_motion": "Pt 97%"}, {"frequency_cm-1": 143, "symmetry": "A1g", "allowed_in": "Raman", "gruneisen_parameter": 1.9, "slope_cm-1_per_GPa": 1.6, "kinetic_energy_and_motion": "Pt 98%"}, {"frequency_cm-1": 179, "symmetry": "A2u", "allowed_in": "infrared", "gruneisen_parameter": 1.56, "slope_cm-1_per_GPa": 1.6, "kinetic_energy_and_motion": "Al 91%"}, {"frequency_cm-1": 207, "symmetry": "Eu", "allowed_in": "infrared", "gruneisen_parameter": 2.24, "slope_cm-1_per_GPa": 2.8, "kinetic_energy_and_motion": "Al 86%"}, {"frequency_cm-1": 271, "symmetry": "Eg", "allowed_in": "Raman", "gruneisen_parameter": 1.96, "slope_cm-1_per_GPa": 3.1, "kinetic_energy_and_motion": "Al 97%"}, {"frequency_cm-1": 322, "symmetry": "A2u", "allowed_in": "infrared", "gruneisen_parameter": 2.08, "slope_cm-1_per_GPa": 4.0, "kinetic_energy_and_motion": "Al 92%"}, {"frequency_cm-1": 334, "symmetry": "Eu", "allowed_in": "infrared", "gruneisen_parameter": 2.14, "slope_cm-1_per_GPa": 4.2, "kinetic_energy_and_motion": "Al 97%"}, {"frequency_cm-1": 358, "symmetry": "A1g", "allowed_in": "Raman", "gruneisen_parameter": 1.91, "slope_cm-1_per_GPa": 4.0, "kinetic_energy_and_motion": "Al 98%"}], "bulk_modulus_GPa": 169, "percent_change_of_axes_for_1_percent_of_volume": {"a": 0.35, "c": 0.31}}, "structure": {"cell": {"a": 4.208, "c": 5.196}, "sites": [["Pt", "2d", "1/3", "2/3", 0.1661], ["Al", "1a", 0, 0, 0], ["Al", "2d", "1/3", "2/3", 0.647]], "relaxed_in": "r²SCAN", "starting_structure": "a calculated one from the Materials Project"}, "ground_state": {"method": "r²SCAN", "program": "dft", "energy_above_hull_meV_per_atom": 0, "magnetic_order": "none"}, "notes_on_the_results": {"notes": ["If it's really a metal, free electrons largely hide the infrared lines.", "A separate calculation of its harmonic spectrum, by frozen waves, found no imaginary mode at its own wavevectors.", "The remaining notes are on the crystal's structure and ground state.", "Learned potentials relaxed some other structures of this formula and put them higher, and DFT didn't calculate them, so one may still be lower."]}, "run_times": {"this_property": ["r²SCAN relaxation in a fixed cell, 5 runs (5 atoms, 1,152 k-points): from 7 s (1 step) to 17 s (4 steps) on 16 vCPUs, summing to 58 s.", "r²SCAN DFPT Γ-point phonons with their ground state, 3 runs (5 atoms, 1,152 k-points): 39 to 99 s each on 16 vCPUs, summing to 3.0 min.", "Together these used 63 vCPU-minutes."]}}